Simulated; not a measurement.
{"formula": "CaSeO3·6H2O", "space_group": "R3", "property": "relaxed structure and formation energy", "method": {"name": "r²SCAN+rVV10", "program": "dft", "known_error": "On molecular and organic crystals with hydrogen in our tests, none with a Hubbard U, it put 14 formation energies 0.1 eV per atom below their measured enthalpies, and made volumes 5% too small, on average. Its competing phases and elements may have used any of our builds. Put on one zero, their energies agreed within 0.13 meV per atom in nine of ten, but about one magnetic run in fifty ended in another state."}, "notes": ["A learned potential took the relaxation's first steps, and DFT finished it. No distortion of lower symmetry was looked for, except any that an order of spins or orbitals brings, so the crystal may be unstable against one.", "The hull is built from a list of measured and predicted phases of these elements, in the same method. Most of those were relaxed by a learned potential and then loosely by DFT, which in a few left the potential's cell as it was.", "The formation energy leaves out zero-point energy, which matters with so much hydrogen.", "The cohesive energy is relative to free atoms, and not to free molecules.", "A label such as H1 counts that element's sites, in the structure's order.", "The formation energy is relative to fcc Ca, H₂ molecules, trigonal Se and O₂ molecules.", "Our list of phases has no other structure of this formula, so none was compared.", "In a crystal of molecules, the gap in r²SCAN+rVV10 was typically 35 to 45% narrower than by G₀W₀ in our tests."], "structure": {"cell": {"a": 9.196, "c": 8.935}, "sites": [["Ca", "3a", 0, 0, -0.0072], ["H", "9b", 0.0096, 0.4055, 0.8103], ["H", "9b", 0.0157, 0.5548, 0.4994], ["H", "9b", 0.0233, 0.1881, 0.2687], ["H", "9b", 0.105, 0.7565, 0.4916], ["Se", "3a", 0, 0, 0.5354], ["O", "9b", 0.0043, 0.2007, 0.1606], ["O", "9b", 0.0064, 0.7897, 0.8579], ["O", "9b", 0.052, 0.1853, 0.4491]], "relaxed_in": "r²SCAN+rVV10", "before_relaxation": {"source": "a guess, made by putting other elements into another crystal's structure, and relaxing or resizing it with learned potentials", "space_group": "R3", "cell": {"a": 9.226, "c": 9.286}, "sites": [["Ca", "3a", 0, 0, 0], ["H", "9b", 0.0105, 0.4062, 0.8093], ["H", "9b", 0.0218, 0.5574, 0.5039], ["H", "9b", 0.0241, 0.1899, 0.2658], ["H", "9b", 0.11, 0.7567, 0.4916], ["Se", "3a", 0, 0, 0.5203], ["O", "9b", 0.004, 0.2011, 0.1616], ["O", "9b", 0.0037, 0.7897, 0.8652], ["O", "9b", 0.0533, 0.186, 0.4386]]}}, "values": {"formation_energy_eV_per_atom": -1.285, "energy_above_hull_meV_per_atom": 5, "cohesive_energy_eV_per_atom": 3.83, "band_gap_eV": 5.6, "gap_is_direct": false, "least_direct_gap_eV": 5.64, "density_g_per_cm3": 2.09, "volume_Å3_per_atom": 9.48, "magnetic_order": "none", "dimensions_of_bonding": 0, "is_polar": true, "nearest_neighbours_Å": {"H–O": 0.98, "Se–O": 1.71, "Ca–O": 2.3}, "neighbours": {"Ca": "6 O (3 at 2.30 and 3 at 2.36 Å) [CaO₆ octahedron, angles 84 to 95°]", "H1, H3 and H4": "1 O at 0.99 to 1.00 Å, facing 1 O at 1.64 to 1.70 Å (O–H···O 166 to 176°)", "H2": "1 O at 0.98 Å, facing 1 O at 1.84 Å (O–H···O 160°)", "Se": "3 O at 1.71 Å [SeO₃ trigonal pyramid]", "O1 and O2": "2 H at 0.98 to 1.00 Å (105 to 110° apart) and 1 Ca at 2.30 to 2.36 Å", "O3": "1 H at 1.64 Å (bonded to another atom) and 1 Se at 1.71 Å"}, "lowest_mixture_of_other_formulas": [{"formula": "H2O", "space_group": "R-3", "share_of_atoms": 0.783, "formation_energy_eV_per_atom": -1.067, "structure_is_from": "the Materials Project"}, {"formula": "CaSeO3", "space_group": "P2_1/c", "share_of_atoms": 0.217, "formation_energy_eV_per_atom": -2.093, "structure_is_from": "the Materials Project"}], "energy_above_that_mixture_meV_per_atom": 5}, "notes_on_the_results": {"notes": ["The strongest bonds, judged by their lengths, form separate CaO₆H₁₂ and SeO₃ groups, and the shortest contact between those is H–O at 1.64 Å. Between atoms other than H it is O–O at 2.63 Å.", "No moments survive from a start with parallel spins.", "The band gap is indirect, from a point near k = (0, 0, 0.6) to the zone-boundary point k = (0.5, 0.5, 0). The least direct gap lies at the zone-boundary point k = (0.5, 0.5, 0). Here k is in the reciprocal axes of the conventional cell."]}, "run_times": {"relaxation_and_ground_state": ["The learned potential PET-MAD, first guess at the structure, which DFT may not use (23 atoms): 14 s on 4 vCPUs (Intel Xeon).", "r²SCAN+rVV10 single point (23 atoms, 54 k-points, spin-polarised): 13 s on 16 vCPUs (Intel Xeon).", "r²SCAN+rVV10 relaxation, 2 runs (23 atoms): 10 s (160 k-points, 2 steps) and 15 s (54 k-points, 10 steps) on 16 vCPUs (Intel Xeon).", "r²SCAN+rVV10 single point with band energies, 3 runs (23 atoms, 54 k-points): from 7 s (bands at 15 k-points) to 12 s (bands at 38 k-points) on 16 vCPUs (Intel Xeon), summing to 29 s.", "Together these used 19 vCPU-minutes."]}}